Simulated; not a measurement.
{"step": "Mo(CH2CHCH2)Cp(CO)2* + H* → MoCp(CO)2* + CH3CHCH2*", "covered_by": "H*, 8 in the cell, or 4.6 a nm²", "abbreviations": {"Cp": "cyclopentadienyl, C5H5"}, "face": "Mo(110)", "about": "Part of a network of reactions for the thermal atomic layer deposition of Mo on itself. The slab was cut from the crystal at rev-vdW-DF2's lattice (a = 3.149 Å), and is 6.7 Å thick, with its lowest 50% of atoms held. In rev-vdW-DF2's tests of this slab with Cl, CO and an adatom, a finer k-mesh than the energies' moved an energy of adsorption by up to 0.03 eV (1.5%), a wider cell (where the site was the same) by 0.02 eV (0.8%), and more held layers by 0.02 eV (0.9%), where the percentages are of those energies' mean size. ", "method": "Plane-wave PAW DFT in our DFT code. rev-vdW-DF2 made the structures and vibrations, from starts that learned potentials proposed, and r²SCAN+rVV10, optB88-vdW and RPBE are single points on those structures. optB88-vdW is close kin to rev-vdW-DF2, so their agreement shows little. RPBE has no dispersion, so it binds large fragments too weakly, to the slab and to each other. A star marks what is adsorbed. Energies are electronic, with no zero-point energy unless they say so. PET-MAD ran with D3 dispersion. The slab is Mo100, with its lowest 50 atoms held, in a cell of 1.75 nm² by 25 Å, with a dipole correction. Its k-mesh is 2×2 shifted for structures and 3×3 for energies, which are extrapolated from a Gaussian smearing of 0.2 eV. Each energy had a search for lower electronic states. rev-vdW-DF2's also tested for a magnet, and the other methods have spin only where it found one. In a bond or a structure the slab's atoms are marked (s) and the layer's (l), and z is from the slab's highest atom under the layer alone. Atoms count as bonded within 1.22 times the sum of their covalent radii plus 0.1 Å, and hollows of different stacking aren't told apart. Wavenumbers are with the slab held still, so by the reduced mass the stretch of a bond to one of its atoms is too low, by up to about half where that atom is much the lighter. The layer is held still too, so the stretch of a heavy atom's bond to one of its light atoms can be several times too low. The layer's copies are spectators, and whatever the equation names is added to them. Every structure has that same count, which stay whole on the slab but are arranged anew, and its energy is taken against the layer alone, as its own search arranged it, which needn't be the lowest way. What is added can squeeze the spectators into the rest of a small cell, which can cost more than on a wide face at this coverage. Only a metal atom that is added, bare or in a complex, may bond to spectators, and not if one of its ligands is their like. Any other bond to one counts as another species, and so as another step. Whether such a layer would form, or last at a process's temperature, isn't tested here. Each reactant and product is at its lowest found, in a cell of its own with the whole layer. But Mo(CH2CHCH2)Cp(CO)2* was sought by landing the free molecule, so a lower form may lie behind a barrier. A path may pass through such a form, and the values still count from the given one.", "the_layer_alone_in_rev-vdW-DF2": {"copies_by_their_bonds": {"H to 3 Mo": 8}}, "search": "The learned potential PET-MAD began 64 scans, tried tops in 48 further arrangements of the spectators, and refined the lowest. Another search began from a low pose of Mo(CH2CHCH2)Cp(CO)2* that DFT had relaxed. DFT tried only the lowest few paths, and a lower one may exist. Moves between sites, of the spectators too, are taken to be faster than the step.", "known_errors": ["Against 15 barriers of small molecules on Ru, Rh, Ir and NiAl, derived from measurements (three are those of functionals that match molecular beams, one of them RPBE), the mean absolute error was 0.41 eV (46% of the mean size) in rev-vdW-DF2, 0.50 (55%) in r²SCAN+rVV10, 0.35 (39%) in optB88-vdW and 0.16 (18%) in RPBE. On average rev-vdW-DF2 put the 7 from the gas 0.56 eV (77%) too low, the 5 splittings on the surface 0.29 eV (31%) too low and the 3 recombinations 0.28 eV (22%) too high. In rev-vdW-DF2, 29 differences between them of over 0.2 eV (0.87 on average) were 58% off, and 86% had the right sign. So rev-vdW-DF2 missed our pass mark (0.2 eV and 25%, with differences under 50% off and 85% right in sign). RPBE met it. Trends between faces are barely tested. No measured case had a halogen, a precursor or a large ligand, or was on Mo or a silicide.", "In all 26 whole reactions that were checked against tabulated enthalpies (of metal halides, carbonyls and RuO₄), all four methods put the way from the gaseous precursor to the film too far uphill, by a mean 1.6 to 1.9 eV a molecule (47% to 57% of the mean size). Their spread doesn't show this error, and how it's shared among the steps is unknown.", "That check is of clean faces. Among spectators only two values were checked, water's binding among O on Ru and CO's barrier to burning among O on Rh (with 0.44 of a layer, against the measured 0.5), and the mean absolute error was 0.18 eV (20% of the mean size) in rev-vdW-DF2, 0.33 (37%) in r²SCAN+rVV10, 0.18 (21%) in optB88-vdW and 0.27 (30%) in RPBE. These are too few for a pass.", "A lower arrangement may exist. A fragment that is no step's reactant has seldom had such a start.", "Of 161 random states and tops on covered faces, a search twice as long from another seed found one lower by over 0.1 eV for 29 (18%), by 1.12 eV at most, and only a higher one for 25. It found one for 1 of the 2 that had none.", "In 14 random cases with no spin in the narrower cells, VASP's r²SCAN+rVV10 gave the saddles' heights over their two ends within 0.008 eV of this program's on average (1.0% of their mean size), and 0.04 eV at worst."], "outcome": "The top is a saddle that was converged on DFT's forces, with a negative curvature along its mode. DFT relaxations from its two sides gave the structures before and after it. Those could stop at 0.05 eV/Å, so either may be a shelf and no true minimum. It's the highest point of a path of several stages, not all of which DFT followed.", "top_above_the_reactants_eV": {"covered": {"rev-vdW-DF2": 1.05, "r²SCAN+rVV10": 1.15, "optB88-vdW": 1.06, "RPBE": 1.04, "range": "0.11 eV, 10% of their mean size (0.10 eV without RPBE)"}}, "rates": {"about": "By transition-state theory, at kT/h over the highest in free energy of the top and the two sides, with no tunnelling, diffusion or count of equivalent paths. Where two fragments meet, a constant is per site, and is to be multiplied by both coverages. The adsorbate's atoms vibrate harmonically on a rigid slab, with imaginary modes and those under 50 cm⁻¹ raised to that, which understates the entropy of what is loosely bound. They leave out the layer's own vibrations and the entropy of its arrangements. The products apart have no energy here, so no rise to them is counted.", "°C": [200, 300, 400], "forward": {"rev-vdW-DF2_zero_point_change_to_the_top_eV": -0.01, "rev-vdW-DF2_prefactor_over_the_top_at_300_°C_per_s": "6.2e+12", "log10_rate_constant_per_s": {"rev-vdW-DF2": [1.6, 3.6, 5.0], "r²SCAN+rVV10": [0.6, 2.7, 4.3], "optB88-vdW": [1.6, 3.6, 5.0], "RPBE": [1.7, 3.7, 5.1], "range": [1.1, 1.0, 0.8], "range_without_RPBE": [1.0, 0.9, 0.7]}}}, "in_rev-vdW-DF2": {"apart": {"Mo(CH2CHCH2)Cp(CO)2*": "Mo to 4 Mo; C to 3 Mo (×3); H to 1 Mo; C to 1 Mo; C to 2 Mo; O to 2 Mo (×2)", "H*": "H to 3 Mo"}, "along_the_path": {"before": {"eV_against_the_top_on_the_structures_mesh": -0.79, "parting_Mo1–C5_Å": 2.51, "forming_C7–H24_Å": 2.59, "bonded": "Mo to 4 Mo; C to 3 Mo (×3); H to 1 Mo; C to 1 Mo (×2); O to 2 Mo (×2); H to 3 Mo"}, "top": {"eV_against_the_top_on_the_structures_mesh": 0.0, "parting_Mo1–C5_Å": 2.58, "forming_C7–H24_Å": 1.57, "bonded": "Mo to 4 Mo; C to 3 Mo (×3); H to 1 Mo (×2); C to 1 Mo (×2); O to 2 Mo (×2)"}, "after": {"eV_against_the_top_on_the_structures_mesh": -0.71, "parting_Mo1–C5_Å": 2.5, "forming_C7–H24_Å": 1.12, "bonded": "Mo to 4 Mo; C to 3 Mo (×3); H to 1 Mo (×2); C to 1 Mo; O to 2 Mo (×2)"}}, "at_the_top": {"bonds_to_the_slab_Å": {"Mo1–Mo(s)": [2.66, 2.93, 3.19, 3.21], "C2–Mo(s)": [2.3, 2.37, 2.37], "H3–Mo(s)": [2.08], "C5–Mo(s)": [2.24], "C7–Mo(s)": [2.41], "C20–Mo(s)": [2.09, 2.26, 2.36], "O21–Mo(s)": [2.12, 2.46], "C22–Mo(s)": [2.08, 2.23, 2.38], "O23–Mo(s)": [2.11, 2.46], "H24–Mo(s)": [1.82]}, "own_bonds_Å": {"C2–H3": 1.15, "Mo1–C5": 2.58, "C2–C5": 1.53, "C5–C7": 1.51, "Mo1–C10": 2.4, "Mo1–C12": 2.37, "C10–C12": 1.43, "Mo1–C14": 2.35, "C12–C14": 1.43, "Mo1–C16": 2.34, "C14–C16": 1.42, "Mo1–C18": 2.38, "C10–C18": 1.41, "C16–C18": 1.43, "Mo1–C20": 2.1, "C20–O21": 1.36, "Mo1–C22": 2.13, "C22–O23": 1.37}, "bader_charge_e": -2.81, "bader_charges_e": {"Mo1": 1.14, "C2": -0.48, "C5": -0.32, "C7": -0.21, "C10": -0.12, "C12": -0.15, "C14": -0.1, "C16": -0.12, "C18": -0.1, "C20": -0.24, "O21": -1.07, "C22": -0.28, "O23": -1.06}, "work_function_eV": {"the_layer_alone": 4.85, "with_it": 4.02}, "wavenumbers_cm-1": "1111i 50 78 86 134 157 158 186 191 201 210 275 290 296 323 330 336 340 341 362 366 384 425 433 508 542 578 580 594 635 661 683 748 794 818 823 828 839 910 925 928 964 995 996 1007 1034 1037 1054 1056 1059 1076 1111 1114 1159 1251 1293 1350 1357 1373 1413 1427 1647 2424 2713 2885 2934 2967 3131 3138 3144 3153 3159", "to_the_nearest_spectators_Å": ["O21–H(l) 2.75", "H9–H(l) 3.19", "O21–H(l) 3.27"], "structure_Å": "Mo1 0.00 0.00 2.25; C2 -1.40 -3.39 1.62; H3 -2.27 -4.07 1.94; H4 -0.50 -3.88 2.08; C5 -1.64 -1.99 2.21; H6 -1.09 -1.95 3.16; C7 -3.12 -1.73 2.33; H8 -3.60 -2.33 3.13; H9 -3.39 -0.67 2.48; C10 -0.76 -0.06 4.53; H11 -1.69 -0.55 4.80; C12 0.54 -0.66 4.46; H13 0.79 -1.69 4.71; C14 1.46 0.35 4.05; H15 2.53 0.22 3.92; C16 0.73 1.55 3.84; H17 1.14 2.50 3.50; C18 -0.64 1.30 4.14; H19 -1.45 2.02 4.06; C20 -0.78 1.75 1.40; O21 -1.12 3.01 1.79; C22 1.95 -0.20 1.41; O23 3.27 -0.16 1.77; H24 -3.84 -2.77 1.40; Mo(s) -1.08 -1.63 0.06; Mo(s) -1.99 0.90 -0.08; Mo(s) 1.55 -1.65 -0.03; Mo(s) 0.80 1.05 -0.06; Mo(s) -2.89 -4.17 -0.05; Mo(s) -0.12 -4.24 -0.08; Mo(s) -3.84 -1.58 0.03; Mo(s) -0.12 3.53 -0.01; Mo(s) -2.84 3.56 0.11; Mo(s) 3.45 1.02 0.02; Mo(s) 4.35 -1.54 0.05; H(l) -2.50 5.28 1.10; H(l) -6.15 0.08 1.08; H(l) -4.30 2.63 1.14"}}, "notes": ["Some of the clean face's values are from a cell of another width.", "The clean face's top is no saddle."], "doubts": ["Some of these results are doubtful; see the notes after them."], "notes_on_the_results": {"doubts": ["Mo(CH2CHCH2)Cp(CO)2* is 0.22 eV higher in rev-vdW-DF2 in the lowest pose found with no bond past the usual limit.", "In rev-vdW-DF2 2 of 4 starts of Mo(CH2CHCH2)Cp(CO)2* didn't stay as they were. The lowest of those became MoCp(CO)2* + CH2CHCH2*, 0.06 eV above the given state, which may be short-lived.", "On PET-MAD 19 of 112 starts of Mo(CH2CHCH2)Cp(CO)2* on the clean face broke up, so it may split as it lands. Its state is only the lowest that stayed whole.", "Past the top the new bond has formed, but the products are still joined. DFT didn't follow the rest of the way, so the barrier may be too low."]}, "run_times": ["a search for a fragment's layers with the learned potential PET-MAD (142 atoms): 2,122 s on 16 vCPUs (AMD EPYC).", "anneals by molecular dynamics, and relaxations with a learned potential, and not DFT (108 atoms): 107 s on one shared H100.", "relaxations with a learned potential, and not DFT (108 atoms): 2 s on one shared H100.", "rev-vdW-DF2 relaxation of a slab in our DFT code, 4 runs (108 atoms): 71 to 119 s each on 16 vCPUs (AMD EPYC).", "rev-vdW-DF2 single point on a slab in our DFT code, with a search for lower electronic states, 3 runs (108 to 132 atoms): 48 to 817 s each on 16 vCPUs (AMD EPYC).", "a search for a fragment's poses with the learned potential PET-MAD (123 atoms): 1,533 s on 16 vCPUs (AMD EPYC).", "a search for a step's saddles with the learned potential PET-MAD, 3 runs (124 to 132 atoms): 3,076 to 9,179 s each on 16 vCPUs (AMD EPYC, Intel Xeon).", "a search for a fragment's poses among spectators with the learned potential PET-MAD (131 atoms): 1,037 s on 16 vCPUs (Intel Xeon).", "rev-vdW-DF2 search for a saddle and its ends in our DFT code, with the learned potential PET-MAD choosing the steps, 3 runs (132 atoms): 4,174 to 10,568 s each on 16 vCPUs (Intel Xeon).", "a run of our DFT code that needed more memory (108 atoms): 444 s on 16 vCPUs (AMD EPYC).", "rev-vdW-DF2 single point on a slab in our DFT code, with a search for lower electronic states (108 atoms): 205 s on 32 vCPUs (AMD EPYC).", "r²SCAN+rVV10 single point on a slab in our DFT code, with a search for lower electronic states, 2 runs (108 to 132 atoms): 216 to 503 s each on 16 vCPUs (AMD EPYC, Intel Xeon).", "optB88-vdW single point on a slab in our DFT code, with a search for lower electronic states, 2 runs (108 to 132 atoms): 85 to 148 s each on 16 vCPUs (AMD EPYC).", "RPBE single point on a slab in our DFT code, with a search for lower electronic states, 2 runs (108 to 132 atoms): 67 to 104 s each on 16 vCPUs (AMD EPYC).", "rev-vdW-DF2 force constants of an adsorbate by finite differences in our DFT code, 4 runs (132 atoms): 1,179 to 2,780 s each on 16 vCPUs (AMD EPYC, Intel Xeon)."]}